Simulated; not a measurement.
{"film": "amorphous In–Ga oxide (In:Ga = 2:1)", "defect": "one added H", "method": "Plane-wave PAW DFT in VASP 6.6.1, with the potentials In_d, Ga_d_GW, Zn, O and H, at 450 eV, in a periodic amorphous cell of about 72 metal atoms, made self-consistent at the one k-point (¼, ¼, ¼). Each run begins with a rough one in PBEsol, which in a charged cell gives a BRMIX warning, as it starts from neutral atoms. Every run is a single point at a structure that r²SCAN relaxed in our DFT code, in a cell that a learned potential had quenched. A defect's structure is a minimum from a search about one site. It needn't be the lowest there, nor its charge the stable one. The cell has one defect for about 100 O, and a uniform background cancels any charge. Its O are matched to the perfect film's by the least movement, which also names any vacant site, and a distance from the defect is from the nearest of that site and its H. r²SCAN and LAK are meta-GGAs, and HSE06 is a screened hybrid. A quadrupole coupling, as NMR sees it, is C_Q = eQV_zz/h, where V_zz is the largest principal value in size of the electric field gradient at the nucleus, with the atoms at rest and no spin. η is that tensor's asymmetry, from 0 to 1, and near 1 the sign of C_Q means little. Q is 2.85783 for ²H, −25.58 for ¹⁷O, 772 for ¹¹⁵In, 107 for ⁷¹Ga and 122 for ⁶⁷Zn, in mb (Pyykkö, Mol. Phys. 116, 1328, 2018), the last good to 8%. The cores are frozen, so their polarisation is left out. The atoms described are any H, any hydroxyl's O, the nearest metal to any H on metal and, where electrons are trapped, the nearby metal or pair of metals whose spheres gain most s electrons in r²SCAN. Beside an H, those must also match the metals that hold the electrons in our DFT code. If that leaves no O or no metal, the most changed one is added, which is that within 4 Å whose 1s level the defect moves most, up or down. In, Ga and Zn count as bonded to O within 2.65, 2.35 and 2.5 Å, and to H within 2.45, 2.2 and 2.25, and H to O within 1.3.", "film's_making": "The film is modelled by 8 cubic, periodic and stoichiometric cells of 180 atoms, with no surface and no hydrogen of their own. A learned potential cooled each from a melt, at 10 K/ps from 1,900 to 700 K, at no pressure. r²SCAN relaxed the cells to zero pressure, though a cube keeps a shear stress of about 1 GPa, and aged them: it put a vacancy (neutral, and +2) or a proton at each O, or a hydride beside each metal atom, relaxed, undid that and relaxed again, and kept any form that was over 0.04 eV lower with no O–O or metal–metal bond. A wider search can still find lower ones. A sputtered or ALD film isn't made so, and its structure may differ.", "known_errors": "Against PySCF's r²SCAN with all electrons in 11 small molecules, the gradients at In, Ga and Zn were on average 10 to 12% too small with the usual potentials, and 2 to 4% with semicore ones, which free the next s and p shells. With either they were about 4% too small at O, and 3% too large at H. In four cells of amorphous InGaZnO₄, semicore potentials raised In's by 10%, Ga's by 9% and Zn's by 4%. No value here is corrected for that. In five defects' cells with the usual potentials, a cutoff of 600 eV or four k-points moved an element's in r²SCAN by under 1% on average. No larger cell was tried, and no second code has repeated a film.", "lab_check": "Against seven measured couplings of Zn, Ga and O in crystalline oxides and hydroxides, r²SCAN's median miss was 20%, which misses our bar of 15%, LAK's 20% and HSE06's 18%. r²SCAN's were 20 to 26% too small at three Ga, 43% at the one Zn, and up to 17% too large at three O. With semicore potentials, which we tried afterwards, its median miss was 18%. We found none at In or H, or in a film.", "series": "Quadrupole couplings: added H atoms in amorphous In–Ga oxide (In:Ga = 2:1)", "cell": {"name": "cell 2, site 101", "atoms_with_no_defect": "In48 Ga24 O108", "side_Å": 13.15, "film's_density_g/cm³": 6.44}, "charge": "−1", "hydrogen_is": "a hydroxyl", "atoms_within_4_Å_of_the_defect_or_described_below,_by_their_numbers_in_this_cell,_xyz_in_Å": "H 180: 0.00 0.00 0.00; O 156: -0.49 -0.49 -0.68; O 165: 1.03 -1.03 1.50; O 179: 2.04 0.59 -0.65; In 6: 0.68 0.24 -2.26; In 19: -0.52 -2.44 0.27; O 77: -1.00 1.95 1.37; O 80: -1.72 -0.99 1.66; In 20: -0.24 0.39 2.57; Ga 50: 2.70 -0.55 0.67; O 101: -0.67 1.81 -2.19; In 35: -1.81 2.44 -0.51; Ga 62: -3.18 -0.46 0.61; O 146: -3.25 0.93 -0.64; O 88: -3.09 -1.75 -0.77; O 74: 3.27 -2.13 -0.22; O 163: -0.40 -0.69 -3.85; O 95: 0.93 -3.65 1.20; O 87: 2.10 -1.13 -3.17; Ga 49: -1.58 -3.29 -1.95", "about_this_form": ["This form is a minimum in r²SCAN, but not in HSE06. Relaxing it in HSE06 in our DFT code led to another structure, with a move of 0.5 Å. All values here, HSE06's included, are at r²SCAN's structure.", "A wider search in r²SCAN has since found a lower form at this site and charge.", "In r²SCAN this form's highest filled level lies over the conduction edge or within 0.3 eV of it, so in a larger cell the band may take its electrons.", "Its H is bonded as at charge +1, and metals nearby trap the two further electrons. Except in Ga-rich films with no In, such forms nearly always lie over their site's form at +1 in HSE06, even with the Fermi level at the conduction edge."], "nuclei": [{"nucleus": "²H of atom 180", "is": "a hydroxyl's H", "neighbours_(and_how_many_O_each_metal_has)": "nearest O at 0.966 and 2.09 Å; its O has In at 2.10 Å (6 O), In at 2.17 Å (5 O)", "C_Q_MHz": {"r²SCAN": 0.296, "LAK": 0.297, "HSE06": 0.299}, "η": {"r²SCAN": 0.07, "LAK": 0.07, "HSE06": 0.07}}, {"nucleus": "¹⁷O of atom 156", "is": "a hydroxyl's O", "neighbours_(and_how_many_O_each_metal_has)": "In at 2.10 Å (6 O), In at 2.17 Å (5 O); H at 0.966 Å", "from_the_defect_Å": 0.97, "in_the_perfect_film": "Ga at 1.86 Å (5 O), In at 2.03 Å (5 O), In at 2.14 Å (5 O)", "moved_from_there_Å": 1.73, "in_the_perfect_film_in_r²SCAN": {"C_Q_MHz": 5.76, "η": 0.39}, "C_Q_MHz": {"r²SCAN": -6.31, "LAK": -6.7, "HSE06": -6.3}, "η": {"r²SCAN": 0.59, "LAK": 0.48, "HSE06": 0.65}}, {"nucleus": "⁷¹Ga of atom 49", "is": "a metal with a share of the trapped electrons", "neighbours": "O at 1.90, 1.91 and 1.99 Å; nearest metal In at 2.60 Å", "from_the_defect_Å": 4.14, "in_the_perfect_film": "O at 1.86, 1.89, 1.90, 1.92 and 2.27 Å; nearest metal In at 2.99 Å", "moved_from_there_Å": 0.29, "s_electrons_gained_in_r²SCAN": 0.13, "in_the_perfect_film_in_r²SCAN": {"C_Q_MHz": -15.4, "η": 0.31}, "C_Q_MHz": {"r²SCAN": 21.3, "LAK": 22.3, "HSE06": 22.5}, "η": {"r²SCAN": 0.66, "LAK": 0.77, "HSE06": 0.72}}, {"nucleus": "¹¹⁵In of atom 19", "is": "a metal with a share of the trapped electrons", "neighbours": "O at 2.11, 2.17, 2.33, 2.37 and 2.44 Å; nearest metal Ga at 2.60 Å", "from_the_defect_Å": 2.51, "in_the_perfect_film": "O at 2.03, 2.06, 2.15, 2.18 and 2.19 Å; nearest metal In at 3.00 Å", "moved_from_there_Å": 0.37, "s_electrons_gained_in_r²SCAN": 0.08, "in_the_perfect_film_in_r²SCAN": {"C_Q_MHz": 160, "η": 0.39}, "C_Q_MHz": {"r²SCAN": 271, "LAK": 276, "HSE06": 293}, "η": {"r²SCAN": 0.39, "LAK": 0.43, "HSE06": 0.43}}], "other_atoms_within_4_Å": {"columns": "the atom (and its neighbours), its distance from the defect in Å, C_Q in MHz in the perfect film in r²SCAN, the same here in r²SCAN, LAK and HSE06, and η here in r²SCAN", "rows": ["O 165 (In3Ga) 2.09 2.41 3.44 3.30 3.52 0.42", "O 179 (In2Ga) 2.22 5.27 4.71 4.29 5.01 0.67", "In 6 (6 O, was 5 O) 2.37 287 184 182 191 0.29", "O 77 (In4) 2.58 -2.12 -2.32 -2.07 -2.50 0.55", "O 80 (In3Ga) 2.58 -1.94 -2.25 -2.21 -2.27 0.42", "In 20 (6 O) 2.61 212 235 234 246 0.58", "Ga 50 (5 O) 2.84 8.1 8.0 8.0 8.3 0.72", "O 101 (In2Ga) 2.92 4.45 3.64 3.46 3.80 0.43", "In 35 (6 O) 3.08 -157 235 233 248 0.26", "Ga 62 (5 O) 3.27 19.2 25.8 26.0 26.5 0.10", "O 146 (In2Ga) 3.44 3.03 3.06 2.86 3.17 0.23", "O 88 (InGa2, was InGa3) 3.64 -2.47 -2.92 -2.80 -3.17 0.88", "O 74 (In2Ga) 3.91 4.95 4.87 4.56 5.08 0.28", "O 163 (InGa2) 3.93 3.92 4.12 3.88 4.33 0.41", "O 95 (In3) 3.95 4.31 3.80 3.43 3.96 0.55", "O 87 (In3Ga) 3.97 -1.92 -2.03 -1.85 -2.21 0.68"]}, "run_times": ["r²SCAN ground state, with core levels and field gradients, in VASP, 2 runs (180 to 181 atoms): 899 to 943 s each on 16 vCPUs (AMD EPYC).", "LAK ground state, with core levels and field gradients, in VASP (181 atoms): 661 s on 16 vCPUs (Intel Xeon).", "HSE06 ground state, with core levels and field gradients, in VASP (181 atoms): 3,196 s on 16 vCPUs (Intel Xeon)."]}